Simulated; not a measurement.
{"material": "TiAl(101) on TiB(101) (FeB structure)", "family": "metal films on borides", "design": {"metal": "TiAl(101)", "substrate": "TiB(101)"}, "interface": "TiAl(101) on TiB(101) (FeB structure)", "metal_structure": "L1₀", "model": "A clean film on a clean face, at 0 K. It is strained to a common cell with at least six of its atoms to a layer, and never to a smaller one or a multiple of that, even where the two lattices match, so it usually meets the face at many different sites. The work of adhesion is the work to part them, or twice the metal's surface energy if that is less. The contact angle follows from it by the Young–Dupré equation.", "method": "r²SCAN+rVV10 with PAW at 450 eV, in the DFT code. The learned potential PET-MAD searched for the face's reconstruction and the film's placing, and DFT relaxed the lowest that it found, with the ceramic's lower half held and the film's outer layers rigid. There is no dipole correction. Each material's crystal and surface energy, and an insulator's band edges, were calculated once beforehand, and aren't among this design's timed runs.", "check_against_measurements": {"summary": "The work of adhesion was compared with published wetting, mostly read at second hand (Samsonov 1973, Passerone 2006 and 2007, and others). Nearly all is of liquid drops, whose works were divided by 0.78, the median ratio of the liquids' measured tensions to the calculated surface energies. On 18 pairs, changes were 1.21 J/m² off, against 1.36 for predicting none. All 18 were calculated to wet fully, though 13 were measured at over 90°, perhaps on oxidised faces. Each value is then twice the metal's surface energy, whatever the substrate. With one disputed pair, Cu on TiB₂, the method is no better than predicting no change. The height is unchecked. Those pairs are all on TiB₂, ZrB₂ and HfB₂, so the other borides are unchecked, as are films of Sb, Bi and compounds.", "properties": {"work of adhesion": {"bar": "missed, with an error in a change of 1.21 J/m² where at most 0.45 was allowed, and 55% of signs right where 80% were needed", "least_change_taken_as_resolved": "1.3 J/m²"}}}, "warnings": ["The film is perfectly ordered, and none of its elements is let gather at a face. Its contact angle is only formal."], "work_of_adhesion_J_per_m2": 3.69, "work_to_part_J_per_m2": 3.69, "work_to_part_before_sides_relax_J_per_m2": 5.28, "work_to_part_by_PET_MAD_J_per_m2": 3.34, "given_back_as_sides_relax_J_per_m2": {"film": 1.1, "ceramic": 0.49}, "contact_angle_degrees": 37, "metal_surface_energy_J_per_m2": 2.05, "ceramic_surface_energy_mean_of_both_faces_J_per_m2": 3.3, "first_layer_above_highest_ceramic_atom_angstrom": 1.68, "first_layer_to_nearest_ceramic_atom": {"Al–Ti": {"least_angstrom": 2.47, "mean_angstrom": 2.75, "film_atoms": 7, "film_atoms_near_the_least": 4, "near_means_within_angstrom": 0.35}, "Al–B": {"least_angstrom": 2.09, "mean_angstrom": 2.49, "film_atoms": 7, "film_atoms_near_the_least": 5, "near_means_within_angstrom": 0.35}, "Ti–Ti": {"least_angstrom": 2.45, "mean_angstrom": 2.77, "film_atoms": 7, "film_atoms_near_the_least": 3, "near_means_within_angstrom": 0.35}, "Ti–B": {"least_angstrom": 2.25, "mean_angstrom": 2.41, "film_atoms": 7, "film_atoms_near_the_least": 6, "near_means_within_angstrom": 0.35}}, "in_the_top_angstrom_of_a_cell_of_the_bare_face": "1 Ti and 3 B", "area_angstrom2": 92.6, "film_principal_strains": [0.0079, -0.052], "angle_as_laid_between_film_shortest_in_plane_bond_and_face_shortest_repeat_degrees": 22.6, "k_mesh": [3, 3, 1], "crystals": ["TiB is indexed in Pnma, with a = 6.091 Å, b = 3.044 Å, c = 4.550 Å, as DFT relaxed it. It started from the Crystallography Open Database's entry 9008946, which PET-MAD relaxed first.", "TiAl is indexed in P4/mmm, with a = 2.806 Å, c = 4.057 Å, as DFT relaxed it. It started from the Materials Project's entry mp-1953, which PET-MAD relaxed first."], "structure_relaxed_by_PET_MAD": {"cell_angstrom": [[-7.603, 6.089, 0.0], [-7.603, -6.089, 0.0], [0.0, 0.0, 29.7]], "elements": ["Ti", "Ti", "Ti", "Ti", "Ti", "Ti", "Ti", "Ti", "Ti", "Ti", "Ti", "Ti", "B", "B", "B", "B", "B", "B", "B", "B", "B", "B", "B", "B", "B", "B", "B", "B", "Ti", "Ti", "Ti", "Ti", "Ti", "Ti", "Ti", "Ti", "Ti", "Ti", "Ti", "Ti", "Ti", "Ti", "Ti", "Ti", "B", "B", "B", "B", "B", "B", "B", "B", "B", "B", "B", "B", "B", "B", "B", "B", "Ti", "Ti", "Ti", "Ti", "Ti", "Ti", "Ti", "Ti", "Ti", "Ti", "Ti", "Ti", "Ti", "Ti", "Ti", "Ti", "B", "B", "B", "B", "B", "B", "B", "B", "B", "B", "B", "B", "B", "B", "B", "B", "Ti", "Ti", "Ti", "Ti", "Ti", "Ti", "Ti", "Ti", "Ti", "Ti", "Ti", "Al", "Al", "Al", "Al", "Al", "Al", "Al", "Ti", "Ti", "Ti", "Ti", "Ti", "Ti", "Ti", "Al", "Al", "Al", "Al", "Al", "Al", "Al", "Ti", "Ti", "Ti", "Ti", "Ti", "Ti", "Ti", "Al", "Al", "Al", "Al", "Al", "Al", "Al", "Ti", "Ti", "Ti", "Ti", "Ti", "Ti", "Ti", "Al", "Al", "Al", "Al", "Al", "Al", "Al"], "positions_angstrom": [[-10.372, -0.762, 5.5], [-10.372, -3.806, 5.5], [-10.372, 2.283, 5.5], [-2.769, -0.762, 5.5], [-8.038, -2.284, 5.898], [-8.038, -5.328, 5.898], [-8.038, 0.76, 5.898], [-8.038, 3.804, 5.898], [-4.921, 3.804, 6.732], [-4.921, 0.76, 6.732], [-12.524, 0.76, 6.732], [-4.921, -2.284, 6.732], [-6.701, 5.327, 7.024], [-6.701, 2.282, 7.024], [-6.701, -3.806, 7.024], [-6.701, -0.762, 7.024], [-10.192, -2.284, 7.208], [-2.59, 0.76, 7.208], [-10.192, 0.76, 7.208], [-10.192, 3.804, 7.208], [-11.029, -0.762, 7.711], [-3.426, 2.282, 7.711], [-11.029, 2.282, 7.711], [-3.426, -0.762, 7.711], [-6.94, 3.804, 7.935], [-6.94, 0.76, 7.935], [-6.94, -5.328, 7.935], [-6.94, -2.284, 7.935], [-8.71, -0.762, 8.189], [-8.71, -3.806, 8.189], [-8.71, 2.282, 8.189], [-1.108, -0.762, 8.189], [-13.153, -0.761, 9.075], [-5.55, 2.283, 9.075], [-5.55, -3.806, 9.075], [-5.55, -0.761, 9.075], [-10.775, -2.284, 9.488], [-3.172, 0.761, 9.488], [-10.775, 0.761, 9.488], [-3.172, -2.284, 9.488], [-7.636, -2.283, 10.375], [-7.636, -5.327, 10.375], [-7.636, 0.761, 10.375], [-7.636, 3.805, 10.375], [-9.408, -0.754, 10.639], [-9.406, -3.804, 10.633], [-9.41, 2.283, 10.652], [-1.809, -0.766, 10.637], [-5.304, 3.808, 10.847], [-5.305, 0.759, 10.852], [-12.906, 0.761, 10.856], [-5.301, -2.287, 10.851], [-13.745, -0.762, 11.348], [-6.139, 2.282, 11.353], [-6.138, -3.806, 11.35], [-6.139, -0.759, 11.356], [-9.661, -2.272, 11.58], [-2.06, 0.757, 11.574], [-9.65, 0.768, 11.579], [-9.663, 3.795, 11.591], [-11.421, -0.74, 11.861], [-3.813, 2.28, 11.838], [-11.415, 2.271, 11.88], [-3.815, -0.776, 11.855], [-8.304, -0.731, 12.728], [-8.333, -3.792, 12.73], [-8.324, 2.283, 12.77], [-8.323, 5.307, 12.715], [-5.889, 3.8, 13.101], [-5.886, 0.766, 13.123], [-13.521, 0.765, 13.113], [-5.911, -2.289, 13.103], [-10.378, -2.253, 14.004], [-2.791, 0.721, 14.064], [-10.39, 0.777, 14.3], [-10.399, 3.751, 14.144], [-12.122, -0.743, 14.293], [-4.491, 2.271, 14.284], [-12.192, 2.27, 14.382], [-4.516, -0.789, 14.321], [-8.14, -2.254, 14.523], [-8.125, -5.332, 14.395], [-8.041, 0.801, 14.549], [-8.061, 3.792, 14.529], [-8.798, -0.708, 14.946], [-8.98, -3.764, 15.042], [-8.79, 2.314, 15.143], [-1.29, -0.84, 14.946], [-4.695, 3.792, 15.116], [-4.781, 0.748, 15.221], [-12.503, 0.773, 15.292], [-4.848, -2.287, 15.162], [-14.204, -0.758, 15.252], [-6.508, 2.359, 15.381], [-6.692, -3.819, 15.295], [-6.56, -0.759, 15.335], [-13.874, 0.25, 17.529], [-18.63, 2.119, 16.464], [-12.676, 2.688, 17.261], [-16.999, 4.22, 16.784], [-15.685, -2.046, 17.038], [-11.208, 5.262, 16.569], [-8.404, 0.724, 16.967], [-16.436, 0.506, 16.536], [-20.917, 0.967, 17.388], [-15.345, 2.381, 17.649], [-12.709, -2.08, 17.231], [-10.176, 2.702, 16.919], [-14.43, 4.727, 17.72], [-11.186, 0.263, 17.128], [-16.688, 0.948, 19.36], [-13.455, -3.303, 19.504], [-15.622, 3.715, 19.765], [-12.305, -0.658, 19.584], [-17.741, -1.613, 19.362], [-14.524, 6.335, 19.758], [-11.221, 1.917, 19.496], [-15.026, -1.124, 19.618], [-19.362, 0.601, 19.43], [-13.94, 1.592, 19.726], [-18.315, 3.2, 19.345], [-8.519, 2.352, 19.402], [-12.83, 4.149, 19.632], [-9.598, -0.26, 19.419], [-15.184, 0.488, 21.892], [-19.528, 2.227, 21.892], [-14.098, 3.097, 21.892], [-10.839, -1.252, 21.892], [-16.27, -2.122, 21.892], [-13.012, 5.707, 21.892], [-9.753, 1.358, 21.892], [-13.555, -1.687, 21.892], [-17.899, 0.053, 21.892], [-12.468, 0.923, 21.892], [-16.813, 2.662, 21.892], [-7.038, 1.792, 21.892], [-11.382, 3.532, 21.892], [-15.727, 5.272, 21.892], [-13.778, -0.075, 24.2], [-18.122, 1.664, 24.2], [-12.692, 2.534, 24.2], [-17.036, 4.274, 24.2], [-14.864, -2.684, 24.2], [-11.606, 5.144, 24.2], [-8.347, 0.795, 24.2], [-16.493, -0.51, 24.2], [-20.838, 1.23, 24.2], [-15.407, 2.099, 24.2], [-12.149, -2.25, 24.2], [-9.976, 2.969, 24.2], [-14.321, 4.709, 24.2], [-11.062, 0.36, 24.2]]}, "structure_relaxed_by_DFT": {"cell_angstrom": [[-7.603, 6.089, 0.0], [-7.603, -6.089, 0.0], [0.0, 0.0, 29.7]], "elements": ["Ti", "Ti", "Ti", "Ti", "Ti", "Ti", "Ti", "Ti", "Ti", "Ti", "Ti", "Ti", "B", "B", "B", "B", "B", "B", "B", "B", "B", "B", "B", "B", "B", "B", "B", "B", "Ti", "Ti", "Ti", "Ti", "Ti", "Ti", "Ti", "Ti", "Ti", "Ti", "Ti", "Ti", "Ti", "Ti", "Ti", "Ti", "B", "B", "B", "B", "B", "B", "B", "B", "B", "B", "B", "B", "B", "B", "B", "B", "Ti", "Ti", "Ti", "Ti", "Ti", "Ti", "Ti", "Ti", "Ti", "Ti", "Ti", "Ti", "Ti", "Ti", "Ti", "Ti", "B", "B", "B", "B", "B", "B", "B", "B", "B", "B", "B", "B", "B", "B", "B", "B", "Ti", "Ti", "Ti", "Ti", "Ti", "Ti", "Ti", "Ti", "Ti", "Ti", "Ti", "Al", "Al", "Al", "Al", "Al", "Al", "Al", "Ti", "Ti", "Ti", "Ti", "Ti", "Ti", "Ti", "Al", "Al", "Al", "Al", "Al", "Al", "Al", "Ti", "Ti", "Ti", "Ti", "Ti", "Ti", "Ti", "Al", "Al", "Al", "Al", "Al", "Al", "Al", "Ti", "Ti", "Ti", "Ti", "Ti", "Ti", "Ti", "Al", "Al", "Al", "Al", "Al", "Al", "Al"], "positions_angstrom": [[-10.372, -0.762, 5.5], [-10.372, -3.806, 5.5], [-10.372, 2.283, 5.5], [-2.769, -0.762, 5.5], [-8.038, -2.284, 5.898], [-8.038, -5.328, 5.898], [-8.038, 0.76, 5.898], [-8.038, 3.804, 5.898], [-4.921, 3.804, 6.732], [-4.921, 0.76, 6.732], [-12.524, 0.76, 6.732], [-4.921, -2.284, 6.732], [-6.701, 5.327, 7.024], [-6.701, 2.282, 7.024], [-6.701, -3.806, 7.024], [-6.701, -0.762, 7.024], [-10.192, -2.284, 7.208], [-2.59, 0.76, 7.208], [-10.192, 0.76, 7.208], [-10.192, 3.804, 7.208], [-11.029, -0.762, 7.711], [-3.426, 2.282, 7.711], [-11.029, 2.282, 7.711], [-3.426, -0.762, 7.711], [-6.94, 3.804, 7.935], [-6.94, 0.76, 7.935], [-6.94, -5.328, 7.935], [-6.94, -2.284, 7.935], [-8.71, -0.762, 8.189], [-8.71, -3.806, 8.189], [-8.71, 2.282, 8.189], [-1.108, -0.762, 8.189], [-13.153, -0.761, 9.075], [-5.55, 2.283, 9.075], [-5.55, -3.806, 9.075], [-5.55, -0.761, 9.075], [-10.775, -2.284, 9.488], [-3.172, 0.761, 9.488], [-10.775, 0.761, 9.488], [-3.172, -2.284, 9.488], [-7.636, -2.283, 10.375], [-7.636, -5.327, 10.375], [-7.636, 0.761, 10.375], [-7.636, 3.805, 10.375], [-9.413, -0.759, 10.641], [-9.408, -3.804, 10.638], [-9.412, 2.284, 10.652], [-1.813, -0.761, 10.639], [-5.306, 3.807, 10.841], [-5.306, 0.76, 10.843], [-12.91, 0.762, 10.843], [-5.305, -2.285, 10.838], [-13.748, -0.761, 11.34], [-6.147, 2.283, 11.349], [-6.145, -3.805, 11.343], [-6.142, -0.76, 11.343], [-9.657, -2.273, 11.574], [-2.062, 0.759, 11.577], [-9.654, 0.767, 11.59], [-9.663, 3.799, 11.593], [-11.418, -0.746, 11.852], [-3.812, 2.281, 11.833], [-11.417, 2.274, 11.864], [-3.815, -0.769, 11.848], [-8.298, -0.727, 12.712], [-8.324, -3.798, 12.728], [-8.307, 2.284, 12.744], [-8.318, 5.312, 12.713], [-5.878, 3.803, 13.106], [-5.899, 0.763, 13.115], [-13.497, 0.766, 13.105], [-5.894, -2.279, 13.094], [-10.372, -2.26, 13.998], [-2.773, 0.725, 14.053], [-10.373, 0.773, 14.223], [-10.379, 3.784, 14.073], [-12.096, -0.748, 14.278], [-4.477, 2.266, 14.263], [-12.167, 2.275, 14.334], [-4.512, -0.778, 14.306], [-8.136, -2.256, 14.505], [-8.099, -5.323, 14.412], [-8.025, 0.804, 14.516], [-8.036, 3.796, 14.507], [-8.787, -0.71, 14.911], [-8.958, -3.77, 15.02], [-8.778, 2.312, 15.094], [-1.253, -0.832, 14.92], [-4.67, 3.782, 15.12], [-4.772, 0.748, 15.193], [-12.471, 0.795, 15.252], [-4.818, -2.286, 15.148], [-14.18, -0.745, 15.264], [-6.495, 2.362, 15.366], [-6.662, -3.788, 15.273], [-6.552, -0.755, 15.314], [-13.886, 0.23, 17.491], [-18.631, 2.116, 16.447], [-12.703, 2.708, 17.23], [-16.981, 4.219, 16.747], [-15.707, -2.098, 16.996], [-11.253, 5.257, 16.559], [-8.432, 0.757, 16.902], [-16.473, 0.453, 16.572], [-20.943, 0.969, 17.363], [-15.378, 2.361, 17.611], [-12.701, -2.1, 17.235], [-10.23, 2.693, 16.787], [-14.479, 4.731, 17.687], [-11.215, 0.252, 17.078], [-16.689, 0.977, 19.402], [-13.467, -3.321, 19.477], [-15.625, 3.698, 19.74], [-12.317, -0.653, 19.565], [-17.738, -1.607, 19.305], [-14.545, 6.332, 19.74], [-11.207, 1.908, 19.422], [-15.034, -1.122, 19.573], [-19.37, 0.61, 19.406], [-13.929, 1.582, 19.678], [-18.324, 3.207, 19.321], [-8.53, 2.346, 19.375], [-12.836, 4.153, 19.586], [-9.605, -0.266, 19.357], [-15.165, 0.481, 21.853], [-19.51, 2.221, 21.853], [-14.079, 3.09, 21.853], [-10.821, -1.258, 21.853], [-16.251, -2.128, 21.853], [-12.993, 5.7, 21.853], [-9.735, 1.351, 21.853], [-13.536, -1.693, 21.853], [-17.881, 0.046, 21.853], [-12.45, 0.916, 21.853], [-16.794, 2.656, 21.853], [-7.019, 1.786, 21.853], [-11.364, 3.525, 21.853], [-15.708, 5.265, 21.853], [-13.759, -0.082, 24.161], [-18.104, 1.658, 24.161], [-12.673, 2.528, 24.161], [-17.018, 4.267, 24.161], [-14.846, -2.691, 24.161], [-11.587, 5.137, 24.161], [-8.329, 0.788, 24.161], [-16.475, -0.517, 24.161], [-20.819, 1.223, 24.161], [-15.388, 2.093, 24.161], [-12.13, -2.256, 24.161], [-9.958, 2.962, 24.161], [-14.302, 4.702, 24.161], [-11.044, 0.353, 24.161]]}, "run_times": ["search of a film's placings with PET-MAD (152 atoms): 189 s on 16 vCPUs (AMD EPYC).", "r²SCAN+rVV10 relaxation of a slab, 5 runs (56 to 152 atoms): 52 to 550 s each on 16 vCPUs (AMD EPYC, Intel Xeon)."]}